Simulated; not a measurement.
{"formula": "K2Pd3Ag", "space_group": "R-3m", "property": "relaxed structure and formation energy", "method": {"name": "r²SCAN", "program": "dft", "known_error": "On alloys and other crystals with few anions or none in our tests, it missed measured formation enthalpies by 0.05 eV per atom and volumes by 1.5% on average. Its competing phases and elements may have used any of our builds. Put on one zero, their energies agreed within 0.13 meV per atom in nine of ten, but about one magnetic run in fifty ended in another state."}, "notes": ["A learned potential took the relaxation's first steps, and DFT finished it. No distortion of lower symmetry was looked for, except any that an order of spins or orbitals brings, so the crystal may be unstable against one.", "The hull is built from a list of measured and predicted phases of these elements, in the same method. Most of those were relaxed by a learned potential and then loosely by DFT, which in a few left the potential's cell as it was.", "In our tests the cohesive energies of 22 transition metals missed by 0.4 eV per atom on average, and a compound carries its elements' errors in proportion.", "The states at the Fermi level are averaged over about 0.1 eV.", "The formation energy is relative to bcc K, fcc Pd (ferromagnetic in r²SCAN, unlike the real metal; the moments lower that metal by about 10 meV per Pd atom) and fcc Ag.", "Our list of phases has no other structure of this formula, so none was compared."], "structure": {"cell": {"a": 5.571, "c": 13.906}, "sites": [["K", "6c", 0, 0, 0.3759], ["Pd", "9d", 0.5, 0, 0.5], ["Ag", "3a", 0, 0, 0]], "relaxed_in": "r²SCAN", "before_relaxation": {"source": "a calculated one from the Alexandria database", "space_group": "R-3m", "cell": {"a": 5.631, "c": 14.142}, "sites": [["K", "6c", 0, 0, 0.376], ["Pd", "9d", 0.5, 0, 0.5], ["Ag", "3a", 0, 0, 0]]}}, "values": {"formation_energy_eV_per_atom": -0.088, "energy_above_hull_meV_per_atom": 0, "cohesive_energy_eV_per_atom": 2.9, "band_gap_eV": 0.0, "states_at_fermi_level_per_eV_per_atom": 0.31, "unenhanced_sommerfeld_coefficient_mJ_per_K2_per_mol_of_atoms": 0.72, "density_g_per_cm3": 6.74, "volume_Å3_per_atom": 20.76, "magnetic_order": "none", "dimensions_of_bonding": 3, "is_polar": false, "nearest_neighbours_Å": {"Pd–Pd": 2.79, "Pd–Ag": 2.82, "K–Ag": 3.27}, "neighbours": {"K": "3 Ag at 3.27 Å, 9 Pd (6 at 3.28 and 3 at 3.32 Å) and 4 K (3 at 3.43 and 1 at 3.45 Å)", "Pd": "4 Pd at 2.79 Å, 2 Ag at 2.82 Å and 6 K (4 at 3.28 and 2 at 3.32 Å) [icosahedron]", "Ag": "6 Pd at 2.82 Å and 6 K at 3.27 Å [icosahedron]"}, "lowest_mixture_of_other_formulas": [{"formula": "KPd2", "space_group": "Fd-3m", "share_of_atoms": 0.5, "formation_energy_eV_per_atom": -0.049, "structure_is_from": "Alexandria"}, {"formula": "KPdAg", "space_group": "Imma", "share_of_atoms": 0.5, "formation_energy_eV_per_atom": -0.101, "structure_is_from": "OQMD"}], "energy_above_that_mixture_meV_per_atom": -13}, "notes_on_the_results": {"notes": ["The relaxed crystal is itself among the listed phases, one from Alexandria.", "No lower state came from starting with parallel spins. The first, coarse run had moments, which died in the relaxation."]}, "run_times": {"relaxation_and_ground_state": ["The learned potential PET-MAD, first guess at the structure, which DFT may not use (6 atoms): 34 s on 4 vCPUs (AMD EPYC).", "r²SCAN single point, 5 runs (6 atoms): from 10 s (4×4×4 k-mesh, spin-polarised) to 16 s (9×9×9 k-mesh) on 4 vCPUs (Intel Xeon), summing to 59 s.", "r²SCAN relaxation, 2 runs (6 atoms, 7×7×7 k-mesh, spin-polarised, 4 steps): 7 s each on 16 vCPUs.", "r²SCAN single point with band energies (6 atoms, 7×7×7 k-mesh, bands at 189 k-points): 15 s on 4 vCPUs (Intel Xeon).", "Together these used 11 vCPU-minutes."]}}